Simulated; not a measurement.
{"formula": "La6Sb3As2Se", "space_group": "C2/m", "property": "electric field gradients and quadrupole couplings", "method": {"name": "r²SCAN+rVV10", "program": "dft", "known_error": "In our tests on 74 crystals, 83 quadrupole couplings of various elements lay typically 10% from the measured ones, and within 25% four times in five, though small ones can be far off."}, "notes": ["The gradients are for atoms at rest. Vzz is the tensor's principal value of largest size. A coupling is the size of eQVzz/h, for the isotope's tabulated quadrupole moment Q (Stone, IAEA, INDC(NDS)-0833, 2021). A site's number counts its element's sites in the structure's order.", "Spin–orbit coupling is left out, which can move the gradients at and beside Sb. In our tests it moved some heavy elements' by next to nothing, and Bi's in Bi₂Se₃ by over half."], "caution": "Some of these results are doubtful; see the notes after them.", "values": {"sites": {"La1": {"Vzz_1e21_V_per_m2": 4.57, "asymmetry": 0.1, "isotope": "139La", "quadrupole_coupling_size_MHz": 22.7, "highest_NQR_line_MHz": 4.87}, "La2": {"Vzz_1e21_V_per_m2": 0.6, "asymmetry": 0.12, "isotope": "139La", "quadrupole_coupling_size_MHz": 2.98, "highest_NQR_line_MHz": 0.637}, "La3": {"Vzz_1e21_V_per_m2": -4.93, "asymmetry": 0.18, "isotope": "139La", "quadrupole_coupling_size_MHz": 24.6, "highest_NQR_line_MHz": 5.25}, "Sb1": {"Vzz_1e21_V_per_m2": -1.33, "asymmetry": 0.44, "isotope": "121Sb", "quadrupole_coupling_size_MHz": 17.4, "highest_NQR_line_MHz": 5.05}, "Sb2": {"Vzz_1e21_V_per_m2": -1.05, "asymmetry": 0.91, "isotope": "121Sb", "quadrupole_coupling_size_MHz": 13.8, "highest_NQR_line_MHz": 3.71}, "As": {"Vzz_1e21_V_per_m2": -0.79, "asymmetry": 0.53, "Vzz_axis": "at 53° to its shortest bond (to La)", "isotope": "75As", "quadrupole_coupling_size_MHz": 5.94, "highest_NQR_line_MHz": 3.11}, "Se": {"Vzz_1e21_V_per_m2": -1.59, "asymmetry": 0.67}}}, "structure": {"cell": {"a": 19.536, "b": 4.477, "c": 8.972, "beta": 103.35}, "sites": [["La", "4i", 0.166, 0, 0.5936], ["La", "4i", 0.1702, 0, 0.0754], ["La", "4i", 0.496, 0, 0.2519], ["Sb", "2a", 0, 0, 0], ["Sb", "4i", 0.3349, 0, 0.6661], ["As", "4i", 0.334, 0, 0.1681], ["Se", "2c", 0, 0, 0.5]], "relaxed_in": "r²SCAN+rVV10", "starting_structure": "a calculated one from the Alexandria database"}, "ground_state": {"method": "r²SCAN+rVV10", "program": "dft", "energy_above_hull_meV_per_atom": 19, "magnetic_order": "none"}, "notes_on_the_results": {"notes": ["By Löwdin's projections, As's p orbital along the axis of Vzz holds 1.33 electrons, and the two across it 1.33 each on average. These counts move charge from anions to cations, so they compare only between sites with like neighbours, and to about 0.03 electron. In our tests an imbalance of under 0.2 electron followed the gradient poorly.", "At La1, La2, La3, Sb1, Sb2 and Se, a coarser mesh of k-points may change the gradient by up to a quarter, or by 0.04 × 10²¹ V/m² where it is small.", "Where the asymmetry is near 1, Vzz's sign and axis say little."]}, "run_times": {"this_property": ["r²SCAN+rVV10 single point with electric field gradients, 2 runs (12 atoms): 28 s (270 k-points) and 41 s (525 k-points) on 16 vCPUs (AMD EPYC).", "r²SCAN+rVV10 single point (12 atoms, 270 k-points): 28 s on 16 vCPUs (AMD EPYC).", "Together these used 26 vCPU-minutes."]}}